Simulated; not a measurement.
{"formula": "Co3B7O13Br", "space_group": "F222", "property": "lattice thermal conductivity", "of": {"temperature_K": 300}, "method": {"name": "harmonic phonons by finite displacements in r²SCAN+U", "program": "Our DFT code for the forces and phonopy 4.13 for the interpolation, with our own scripts for the force constants and sums", "known_error": "In our tests of r²SCAN, 11 of 136 crystals with a measured structure had an imaginary mode, and in 7 crystals whose lowest mode was at 20i to 73i cm⁻¹, VASP's lay within 9 cm⁻¹ of it."}, "notes": ["Its magnetic state has less symmetry than its space group, as has any distortion that comes with it, which can split modes, and where it makes two kinds of one named point, the softer is listed.", "Wavevectors q are in the reciprocal axes of the conventional cell.", "The remaining notes are on the crystal's structure and ground state.", "In our tests on oxides, the gap in r²SCAN with a U missed measured ones by 0.5 eV on average, and was about as often too wide as too narrow.", "r²SCAN+U can choose the wrong magnetic order, or give one to a crystal that really has none.", "With a U, an order of the d orbitals can distort a crystal far more than it really does."], "caution": "Some of these results are doubtful; see the notes after them.", "structure": {"cell": {"a": 12.067, "b": 12.085, "c": 12.095}, "sites": [["Co", "8e", 0.2411, 0, 0], ["Co", "8f", 0, 0.2646, 0], ["Co", "8g", 0, 0, 0.242], ["B", "8h", 0.25, 0.25, 0.0002], ["B", "8i", 0.25, 0.5004, 0.25], ["B", "8j", 0.0003, 0.25, 0.25], ["B", "16k", 0.17, 0.1693, 0.33], ["B", "16k", 0.1695, 0.1704, 0.8304], ["O", "4c", 0.25, 0.25, 0.25], ["O", "4d", 0.25, 0.25, 0.75], ["O", "16k", 0.0697, 0.1532, 0.7694], ["O", "16k", 0.0702, 0.2304, 0.3469], ["O", "16k", 0.1528, 0.0695, 0.269], ["O", "16k", 0.1525, 0.2311, 0.9304], ["O", "16k", 0.2304, 0.0702, 0.847], ["O", "16k", 0.2309, 0.1525, 0.4301], ["Br", "4a", 0, 0, 0], ["Br", "4b", 0, 0, 0.5]], "relaxed_in": "r²SCAN+U (U = 2.3 eV on Co)", "starting_structure": "a calculated one from the Materials Cloud three-dimensional crystals database, as copied in the data set Massive Atomic Diversity"}, "values": {"conductivity_W_per_m_K": null}, "ground_state": {"method": "r²SCAN+U", "program": "our DFT code", "energy_above_hull_meV_per_atom": 9, "magnetic_order": "antiferromagnetic"}, "notes_on_the_results": {"notes": ["No conductivity was calculated, since the Boltzmann equation needs every phonon to be real.", "There are imaginary modes at 4 of the 8 wavevectors that were calculated. The lowest calculated mode is 40i cm⁻¹ at the zone-boundary point q = (0, 1, 0). It has 68% of its kinetic energy on Co and 28% on Br, and moves the atoms mostly along c. Co moves furthest. So the crystal would distort at 0 K, unless zero-point motion prevents it. Heat can make such a structure stable, which harmonic phonons can't show.", "Its d or f orbitals are ordered, and how its modes split depends on which of their states the search found.", "The remaining notes are on the crystal's structure and ground state.", "The crystal's relaxation began in space group F-43c with 48 atoms in the primitive cell, and didn't keep that symmetry.", "The crystal lies 9 meV per atom above another structure of this formula, in space group Pca2_1."]}, "run_times": {"this_property": ["Our DFT code, r²SCAN+U single point, 1297 runs (spin-polarised): from 46 s (48 atoms, 32 k-points) to 4.5 min (96 atoms, 16 k-points) on 16 vCPUs, summing to 43 h.", "Our DFT code, PBEsol+U single point, 4 runs (48 atoms, spin-polarised): from 23 s (24 k-points) to 34 s (3×3×3 k-mesh) on 16 vCPUs (AMD EPYC), summing to 1.9 min.", "Our DFT code, PBEsol+U search for the lowest filling of the orbitals (48 atoms, 2×2×2 k-mesh, spin-polarised, light settings): 84 s on 16 vCPUs (AMD EPYC).", "Our DFT code, PBEsol+U search for the lowest filling of the orbitals (48 atoms, 6 k-points, spin-polarised, light settings): 2.2 min on 4 vCPUs (AMD EPYC).", "Our DFT code, PBEsol+U relaxation, 3 runs (48 atoms, spin-polarised): from 87 s (24 k-points, 10 steps) to 6.2 min (3×3×3 k-mesh, 20 steps) on 16 vCPUs (AMD EPYC), summing to 9.2 min.", "Our DFT code, PBEsol+U single point with band energies, 3 runs (48 atoms, 96 k-points, spin-polarised): from 1.7 min (bands at 15 k-points) to 3.3 min (bands at 122 k-points) on 16 vCPUs (AMD EPYC), summing to 7.7 min.", "Our DFT code, PBEsol+U DFPT permittivity and Born charges with their ground state (48 atoms, 48 k-points, spin-polarised): 43 min on 16 vCPUs (AMD EPYC).", "phonopy, phonon spectrum and thermal properties from given force constants (48 atoms): 32 s on 4 vCPUs (AMD EPYC).", "phonopy, phonon density of states from given force constants (48 atoms): 11 s on 4 vCPUs (AMD EPYC).", "Together these used 699 vCPU-hours."]}}